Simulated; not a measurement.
{"formula": "KNH2SeO3", "space_group": "P2_1/c", "property": "band gap", "method": {"name": "HSE06, without phonons or spin–orbit coupling, but for the values that name the coupling", "program": "dft", "known_error": "In our tests on crystals other than halides to which it gave 4 to 6 eV, HSE06 missed 14 measured band gaps by 0.4 eV on average, nearly always too narrow, and 28 edges of absorption by as much, either way."}, "notes": ["Coordinates of k are in the reciprocal axes of the conventional cell."], "structure": {"cell": {"a": 7.827, "b": 7.229, "c": 7.454, "beta": 97.47}, "sites": [["K", "4e", 0.1522, 0.1283, 0.3897], ["N", "4e", 0.4342, 0.733, 0.9054], ["H", "4e", 0.4094, 0.6543, 0.7899], ["H", "4e", 0.4616, 0.1827, 0.1056], ["Se", "4e", 0.2532, 0.6133, 0.4076], ["O", "4e", 0.0857, 0.7479, 0.3998], ["O", "4e", 0.2346, 0.0361, 0.7419], ["O", "4e", 0.2958, -0.0018, 0.1007]], "relaxed_in": "r²SCAN+rVV10", "starting_structure": "a measured one from the Crystallography Open Database"}, "values": {"band_gap_eV": 5.92, "gap_type": "indirect", "valence_top_at": "zone-boundary point k = (0.5, 0, 0)", "conduction_bottom_at": "Γ", "least_direct_gap_eV": 5.97, "least_direct_gap_at": "Γ", "band_gap_with_spin_orbit_eV": 5.92}, "ground_state": {"method": "r²SCAN+rVV10", "program": "dft", "energy_above_hull_meV_per_atom": 237, "band_gap_eV": 4.62, "magnetic_order": "none"}, "notes_on_the_results": {"notes": ["Spin–orbit coupling doesn't change the gap in r²SCAN on this structure, and so is taken not to change HSE06's.", "The remaining notes are on the crystal's structure and ground state.", "Its volume ends 5% smaller than in the measured structure from which it began. The calculation leaves out thermal and zero-point expansion."]}, "run_times": {"this_property": ["HSE06 single point with band energies (32 atoms, 18 k-points, bands at 9 k-points): 35 s on 16 vCPUs (AMD EPYC).", "r²SCAN single point (32 atoms, 24 k-points): 14 s on 4 vCPUs (AMD EPYC).", "r²SCAN single point (32 atoms, 90 k-points): 10 s on 16 vCPUs (AMD EPYC).", "r²SCAN single point with band energies, 2 runs (32 atoms, 24 k-points): 9 s (bands at 29 k-points) and 19 s (bands at 81 k-points) on 16 vCPUs (AMD EPYC).", "r²SCAN+SOC single point with band energies (32 atoms, 24 k-points, with a search for the band edges over many further k-points): 21 s on 16 vCPUs (AMD EPYC).", "Together these used 26 vCPU-minutes.", "Of these, the runs added for a study of the band edges with spin–orbit coupling (methods run: r²SCAN, r²SCAN+SOC) used 17 vCPU-minutes.", "A calculation may also rest on runs that weren't added for it."]}}